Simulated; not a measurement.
{"formula": "Na2Mn(SO4)2", "space_group": "C2/c", "property": "surface energy and band edges", "of": {"face": "(1 1 1)", "termination": "Na, with O at 0.39 Å beneath it as cut"}, "method": {"name": "r²SCAN+U (U = 1.7 eV on Mn) on a slab, with HSE06 for the band edges that are marked so", "program": "dft", "known_error": "Magnets with a gap are untested, and on ten faces of other crystals ionisation energies were on average 0.8 eV too low in r²SCAN and 0.4 eV off in HSE06, and up to 1.7 and 1.1 too low. No slab in those tests had a U."}, "notes": ["The slab was started in the crystal's magnetic order, and no other was tried at the face.", "The band edges are the crystal's own, and leave out the face's states in the gap.", "The moments are sizes, for each element's outermost atoms, however deep those lie. Each is within a sphere whose radius is about 0.4 of its atom's shortest bond, so a change in that bond at the face changes the value by that alone.", "The cut breaks 13.2 Na–O (2.30 to 2.90 Å) and 5.3 Mn–O (2.15 to 2.25 Å) bonds per nm², for the two new faces together.", "With a U, the d or f electrons at a face may have several states, and no other was sought.", "The slab is bare and stoichiometric. A learned potential (PET-OMat) chose its cut and starting positions, from which r²SCAN+U relaxed it, with its middle held. A reconstruction may have been missed.", "The remaining notes are on the crystal's structure and ground state.", "In our tests on oxides of divalent Mn or Ni, the gap in r²SCAN with a U was mostly too narrow, by up to 1.8 eV.", "r²SCAN+U can choose the wrong magnetic order, or give one to a crystal that really has none."], "caution": "Some of these results are doubtful; see the notes after them.", "values": {"surface_energy_J_per_m2": 0.41, "ionisation_energy_eV": 5.47, "electron_affinity_eV": 0.46, "ionisation_energy_hse06_eV": 6.21, "electron_affinity_hse06_eV": 0.13, "gap_at_face_eV": 4.3, "empty_surface_states_below_conduction_bottom_eV": 0.7, "tensile_surface_stress_averaged_over_directions_N_per_m": 0.2, "outer_atoms_move_out_from_slab_middle_A": {"Na": -0.18}, "moment_within_spheres_of_topmost_atoms_μB": {"Mn": 4.18}, "their_moment_within_spheres_in_the_crystal_μB": {"Mn": 4.28}}, "structure": {"cell": {"a": 10.067, "b": 8.132, "c": 8.676, "beta": 116.68}, "sites": [["Na", "8f", 0.137, 0.0532, 0.4404], ["Mn", "4e", 0, 0.5789, 0.25], ["S", "8f", 0.1901, 0.2865, 0.1872], ["O", "8f", 0.1111, 0.1277, 0.141], ["O", "8f", 0.1464, 0.3949, 0.0357], ["O", "8f", 0.1464, 0.2389, 0.7308], ["O", "8f", 0.1543, 0.369, 0.3173]], "relaxed_in": "r²SCAN+U (U = 1.7 eV on Mn)", "starting_structure": "a measured one from the Crystallography Open Database", "slab": {"atoms": 260, "thickness_A": 20.9, "surface_cell": {"a": 11.89, "b": 12.94, "gamma": 79.9}}}, "ground_state": {"method": "r²SCAN+U", "program": "dft", "energy_above_hull_meV_per_atom": 1, "magnetic_order": "antiferromagnetic"}, "notes_on_the_results": {"notes": ["The lowest of the face's empty states lies only 1.16 eV under the vacuum level, and so may reach well outside the face."]}, "run_times": {"this_property": ["The learned potential PET-OMat, first guess at the structure, which DFT may not use (52 atoms): 10 s on 4 vCPUs (AMD EPYC).", "The learned potential PET-OMat, screening and relaxations of candidate slabs, 6 runs: from 9 s (at most 96 atoms) to 21 min (at most 200 atoms, 10 faces) on 16 vCPUs (AMD EPYC), summing to 30 min.", "r²SCAN+U relaxation in a fixed cell, 7 runs (4 k-points, spin-polarised, cell with vacuum): from 96 s (104 atoms, 11 steps) to 13 min (260 atoms, 10 steps) on 16 vCPUs (AMD EPYC), summing to 35 min.", "r²SCAN+U single point, 13 runs (spin-polarised): from 16 s (52 atoms, 24 k-points) to 5.1 min (260 atoms, 4 k-points, cell with vacuum) on 16 vCPUs (AMD EPYC), summing to 20 min.", "r²SCAN+U single point with band energies, 5 runs (spin-polarised): from 15 s (52 atoms, 12 k-points, bands at 1 k-point) to 13 min (260 atoms, 4 k-points, bands at 14 k-points, cell with vacuum) on 16 vCPUs (AMD EPYC), summing to 25 min.", "HSE06 single point, 4 runs (spin-polarised): from 32 s (52 atoms, 12 k-points) to 11 min (104 atoms, 4 k-points, cell with vacuum) on 16 vCPUs (AMD EPYC), summing to 26 min.", "Together these used 36 vCPU-hours.", "These runs were for 4 cuts of its faces together."]}}